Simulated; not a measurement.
{"formula": "CsUS3", "space_group": "P6_3/mmc", "property": "altermagnetism and spin splitting", "method": {"name": "r²SCAN+rVV10", "program": "dft", "known_error": "Its classing of a given order agreed with a second analysis for all 137 antiferromagnets in our tests, so it is as sure as the calculated order and structure."}, "notes": ["These values belong to the calculated collinear order, which may well not be the real one, and another order would have others.", "In the calculated order, spins are opposed in half of the U–U pairs at 3.39 Å. The real crystal's pattern can be another.", "The values leave out spin–orbit coupling.", "The remaining notes are on the crystal's structure and ground state.", "A partly filled 5f shell has several states in r²SCAN, and a calculation can end in one that is up to 0.1 eV per atom above the lowest, with another gap and another ranking of the magnetic orders.", "The moments on uranium are the spins alone, without the orbital moment, which opposes the spin and is usually as large or larger. The real moments on uranium, and their order, may be quite different, or they may vanish.", "r²SCAN puts the filled 5f levels of uranium too high and the empty ones too low, so the real gap may be much wider than r²SCAN's.", "With spin–orbit coupling a gap in r²SCAN+rVV10 is usually too narrow, so it needn't be nearer the real one than the gap without.", "r²SCAN+rVV10 can choose the wrong magnetic order, or give one to a crystal that really has none."], "values": {"is_altermagnet": false, "largest_spin_moment_within_a_sphere_μB": 1.16, "best_other_order_less_best_altermagnet_meV_per_magnetic_atom": -1.4}, "structure": {"cell": {"a": 7.365, "c": 6.784}, "sites": [["Cs", "2c", "1/3", "2/3", 0.25], ["U", "2a", 0, 0, 0], ["S", "6h", 0.8424, 0.6848, 0.25]], "relaxed_in": "r²SCAN+rVV10", "starting_structure": "a calculated one from the Alexandria database"}, "ground_state": {"method": "r²SCAN+rVV10", "program": "dft", "energy_above_hull_meV_per_atom": 23, "magnetic_order": "antiferromagnetic"}, "notes_on_the_results": {"notes": ["It isn't an altermagnet, since a translation takes one spin's atoms to the other's, which makes the two spins' bands the same at every k-point. Of the orders that were searched, the best altermagnet lies 1.4 meV per U higher. That compares the best order of each sort on the structure and k-points of the search's rougher runs, and so leaves out what each gains by relaxing."]}}